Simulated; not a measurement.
{"fragment": "CH2C(CH)OH", "formula": "C3H4O", "face": "Ru(0001)", "about": "Part of a network of reactions for the thermal atomic layer deposition of Ru on itself. The slab was cut from the crystal at rev-vdW-DF2's lattice (a = 2.711, c = 4.276 Å), and is 6.4 Å thick, with its lowest 50% of atoms held. In rev-vdW-DF2's tests of this slab with Cl, CO and an adatom, a finer k-mesh than the energies' moved an energy of adsorption by up to 0.01 eV (0.5%), a wider cell (where the site was the same) by 0.01 eV (0.6%), and more held layers by 0.07 eV (3.3%), where the percentages are of those energies' mean size.", "method": "Plane-wave PAW DFT. rev-vdW-DF2 made the structures and vibrations, from starts that learned potentials proposed, and r²SCAN+rVV10, optB88-vdW and RPBE are single points on those structures. optB88-vdW is close kin to rev-vdW-DF2, so their agreement shows little, and RPBE has no dispersion, so it binds large fragments too weakly. A star marks what is adsorbed. Each fragment is alone in its cell on a clean face, where a film that grows is crowded and rough. Energies are electronic, with no zero-point energy unless they say so. The slab is Ru64, with its lowest 32 atoms held, in a cell of 1.02 nm² by 22.5 Å, with a dipole correction. Its k-mesh is 2×2 shifted for structures and 3×3 shifted for energies, which are extrapolated from a Gaussian smearing of 0.2 eV. Each energy had a search for lower electronic states. rev-vdW-DF2's also tested for a magnet, and the other methods have spin only where it found one. Free molecules and solids were relaxed in rev-vdW-DF2 too, in cells and meshes of their own, and each method has one cutoff for them and the slab. Atoms count as bonded within 1.22 times the sum of their covalent radii plus 0.1 Å, and hollows of different stacking aren't told apart. Wavenumbers are with the slab held still, so by the reduced mass the stretch of a bond to one of its atoms is too low, by up to about half where that atom is much the lighter.", "search": "The learned potential PET-MAD relaxed 56 starts, which were made by docking it at random sites. It then tried 32 changes to the lowest. Another learned potential relaxed 96 more starts. DFT relaxed 5 of the proposed structures.", "known_errors": ["Against 9 binding energies of H, O and small molecules on Ru, Rh and Ir, derived from measurements, the mean absolute error was 0.33 eV (29% of the mean size) in rev-vdW-DF2, 0.49 (43%) in r²SCAN+rVV10, 0.33 (29%) in optB88-vdW and 0.29 (25%) in RPBE. In rev-vdW-DF2, all of them were too strong. RPBE's error is mostly that of NH₃ and two alkanes, which it binds too weakly or not at all. In rev-vdW-DF2, 7 differences between them of over 0.2 eV (0.61 on average) were 25% off, and 100% had the right sign. So rev-vdW-DF2 missed our pass mark (0.2 eV and 25%, with differences under 50% off and 85% right in sign). Trends between faces are barely tested. No measured case had a halogen, a precursor or a large ligand, or was on Mo or a compound.", "A random 75 early fragments were searched again, about three times as hard and from another seed. In rev-vdW-DF2 that found a state over 0.1 eV lower (3% of a mean formation energy) in 6 of them, by at most 0.8 eV. The larger ones among them had had about 50 to 65 starts on PET-MAD, where later ones have 112."], "formation_energy_eV": {"reaction": "3 CH4(g) + H2O(g) → CH2C(CH)OH* + 5 H2(g)", "rev-vdW-DF2": 2.42, "r²SCAN+rVV10": 2.61, "optB88-vdW": 2.57, "RPBE": 3.98, "range": "1.56 eV, 54% of their mean size (0.19 eV without RPBE)", "signs": "agree"}, "in_rev-vdW-DF2": {"bonded": "C to 3 Ru; C to 1 Ru; C to 2 Ru; H to 1 Ru", "bonds_to_the_slab_Å": {"C1–Ru(s)": [2.06, 2.27, 2.36], "C3–Ru(s)": [2.23], "C4–Ru(s)": [2.27, 2.39], "H5–Ru(s)": [1.97]}, "own_bonds_Å": {"C1–H2": 1.12, "C1–C3": 1.43, "C3–C4": 1.46, "C4–H5": 1.15, "C4–H6": 1.1, "C3–O7": 1.36, "O7–H8": 0.98}, "bader_charge_e": -0.53, "bader_charges_e": {"C1": -0.37, "H2": 0.02, "C3": 0.48, "C4": -0.25, "H5": 0.03, "H6": 0.07, "O7": -1.07, "H8": 0.56}, "work_function_eV": {"clean": 5.3, "with_it": 4.76}, "d_band_centre_of_the_bonded_atoms_when_clean_eV": -1.46, "largest_move_of_a_slab_atom_Å": 0.08, "wavenumbers_cm-1": "102 121 191 236 279 333 417 491 558 593 655 710 858 992 1047 1084 1129 1267 1336 1392 2427 2730 2949 3598", "poses_and_their_eV_above_it_on_the_structures_mesh": [["C to 3 Ru; C to 1 Ru; C to 2 Ru; H to 1 Ru", 0.0], ["C to 3 Ru; C to 1 Ru; C to 2 Ru; H to 1 Ru", 0.03], ["C to 3 Ru; C to 1 Ru (×2)", 0.14]], "structure_Å": "C1 0.00 0.00 1.62; H2 0.16 -0.98 2.15; C3 -1.03 0.79 2.22; C4 -1.23 2.18 1.84; H5 -0.28 2.80 1.98; H6 -2.05 2.67 2.39; O7 -1.86 0.33 3.20; H8 -1.83 -0.65 3.21; Ru(s) 1.21 0.60 0.07; Ru(s) -0.13 -1.74 0.02; Ru(s) -1.50 0.63 0.04; Ru(s) -0.15 3.02 0.03"}, "run_times": ["a search for a fragment's poses with the learned potential PET-MAD (72 atoms): 171 s on 16 vCPUs (AMD EPYC).", "relaxations with a learned potential, and not DFT (72 atoms): 16 s on one shared H100.", "rev-vdW-DF2 relaxation of a slab, 6 runs (64 to 72 atoms): 29 to 201 s each on 16 vCPUs (AMD EPYC).", "rev-vdW-DF2 single point on a slab, with a search for lower electronic states, 3 runs (64 to 72 atoms): 16 to 310 s each on 16 vCPUs (AMD EPYC).", "r²SCAN+rVV10 single point on a slab, with a search for lower electronic states, 2 runs (64 to 72 atoms): 127 to 130 s each on 16 vCPUs (AMD EPYC).", "optB88-vdW single point on a slab, with a search for lower electronic states, 2 runs (64 to 72 atoms): 32 to 43 s each on 16 vCPUs (AMD EPYC).", "RPBE single point on a slab, with a search for lower electronic states, 2 runs (64 to 72 atoms): 24 to 30 s each on 16 vCPUs (AMD EPYC).", "rev-vdW-DF2 force constants of an adsorbate by finite differences in the DFT code, 2 runs (72 atoms): 231 to 251 s each on 16 vCPUs (AMD EPYC)."]}